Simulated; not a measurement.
{"formula": "CaSc2", "space_group": "P4/nmm", "property": "plasma frequency and Fermi velocity", "method": {"name": "r²SCAN", "program": "The DFT code and BoltzTraP2 26.3.1", "known_error": "In our tests on 28 metals, its plasma frequencies missed the measured ones by 13% in the median and were mostly too high, most of all in the magnets Fe and FeSn, at 1.7 and 2.6 times the measured."}, "notes": ["BoltzTraP2 interpolated the bands from 300 irreducible k-points. The sums over the Fermi surface are at 300 K, without spin–orbit coupling. The plasma frequency is Drude's, unscreened. All electrons are taken to have one mean free path λ, which isn't calculated. Correlations that make electrons heavier are left out.", "These are the figures of the magnetic order that is given, and can change much with that order."], "caution": "The crystal's structure or ground state is in some doubt; see the notes after the results.", "structure": {"origin_choice": 2, "cell": {"a": 3.734, "c": 13.104}, "sites": [["Ca", "2c", 0.25, 0.25, 0.1141], ["Sc", "2c", 0.25, 0.25, 0.4358], ["Sc", "2c", 0.25, 0.25, 0.6972]], "relaxed_in": "r²SCAN", "starting_structure": "a calculated one from the Alexandria database"}, "values": {"plasma_frequency_eV": 1.82, "rms_fermi_velocity_1e5_m_per_s": 2.04, "resistivity_times_mean_free_path_1e-16_ohm_m2": 33.2, "lowest_plasma_frequency_eV": 1.31, "highest_plasma_frequency_eV": 2.03, "resistivity_times_mean_free_path_along_best_axis_1e-16_ohm_m2": 26.0, "resistivity_times_mean_free_path_along_worst_axis_1e-16_ohm_m2": 73.9, "spin_polarisation_of_current_percent": -53}, "ground_state": {"method": "r²SCAN", "program": "dft", "energy_above_hull_meV_per_atom": 111, "magnetic_order": "ferromagnetic"}, "notes_on_the_results": {"notes": ["The plasma frequency is 2.03 eV in the ab plane and 1.31 along c, with a root mean square of 1.82.", "The resistivity times λ is 26.0 × 10⁻¹⁶ Ω m² in the ab plane and 73.9 along c, with a harmonic mean of 33.2.", "The mean plasma frequency is 0.88 eV for the majority spin and 1.60 eV for the minority spin, which add in squares. In these sums the two spins have 0.31 and 0.62 states per eV and atom, with root-mean-square velocities of 1.72 and 2.18 × 10⁵ m/s. With one relaxation time, the current's spin polarisation is 53%, in favour of the minority spin.", "The remaining notes are on the crystal's structure and ground state.", "DFT often gives a metal weak moments that the real one lacks, so this one's may not be real."]}, "run_times": {"this_property": ["r²SCAN single point with band energies, 5 runs (6 atoms, 484 k-points, spin-polarised): from 12 s (bands at 56 k-points) to 44 s (bands at 320 k-points) on 16 vCPUs, summing to 2.0 min.", "BoltzTraP2, band interpolation and Boltzmann transport, 3 runs (6 atoms, 22 bands): from 5 s (56 irreducible k-points) to 6 s (300 irreducible k-points) on 4 vCPUs (AMD EPYC), summing to 16 s.", "Together these used 33 vCPU-minutes."]}}